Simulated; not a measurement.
{"material": "amorphous Sn₆₉Ga₃₁ oxide", "nominal_atomic_percent": {"Ga": 10.9, "O": 64.85, "Sn": 24.25}, "how_its_cells_were_made": "The learned potential PET-MAD-S 1.6 cooled 6 melts of about 99 atoms (starting temperature 3200 to 3700 K) at 71 to 82 K/ps, with its pressure corrected to DFT's, to 45% of their starting temperature, and then to 300 K in a few ps. VASP, in r²SCAN+rVV10 without spin, then relaxed each glass's atoms and volume at 0 K. Springs kept the hot anions from pairing. So fast a quench leaves more disorder than a real glass has, and the composition may really crystallise or unmix.", "cell": "Number 6 of 6. One cell's values scatter about the glass's.", "atoms_in_the_cell": {"Ga": 10, "O": 63, "Sn": 24}, "structure": {"method": "A learned potential's quench, last relaxed in r²SCAN+rVV10 by our DFT code.", "cubic_cell_side_angstrom": 10.589, "positions_angstrom": {"Ga": [[9.79, 7.62, 4.43], [7.08, 4.54, 9.26], [3.75, 0.51, 6.82], [1.4, 4.28, 9.0], [7.84, 5.99, 1.72], [5.52, 3.77, 1.9], [4.31, 5.52, 8.56], [4.8, 0.3, 0.92], [10.54, 9.45, 1.67], [9.39, 2.32, 8.31]], "O": [[0.79, 10.15, 10.27], [8.2, 6.28, 6.25], [8.61, 9.15, 4.34], [4.14, 0.55, 2.64], [3.81, 7.17, 9.3], [0.93, 5.21, 7.46], [2.3, 1.92, 3.88], [4.17, 9.29, 0.24], [1.25, 0.15, 2.01], [8.44, 4.11, 5.02], [0.13, 6.08, 5.16], [0.41, 5.13, 10.35], [8.73, 7.51, 8.55], [6.68, 4.96, 2.7], [9.94, 8.12, 0.44], [8.1, 4.98, 0.15], [4.68, 1.59, 5.34], [7.65, 1.1, 4.57], [6.08, 1.16, 10.26], [3.07, 8.71, 3.54], [5.82, 9.3, 3.94], [3.75, 3.9, 2.11], [0.71, 2.53, 9.2], [10.38, 8.73, 5.82], [9.62, 5.35, 2.07], [8.91, 2.26, 10.18], [8.09, 1.32, 7.43], [1.72, 5.67, 2.5], [0.26, 3.42, 4.06], [0.16, 7.99, 2.85], [5.45, 3.81, 7.98], [8.82, 2.5, 2.07], [3.21, 4.17, 9.37], [2.57, 7.82, 6.2], [2.09, 0.07, 5.6], [5.9, 7.02, 5.89], [8.04, 6.91, 3.52], [2.82, 2.29, 6.97], [10.23, 1.04, 4.92], [0.93, 2.93, 1.32], [3.78, 6.42, 4.27], [6.16, 6.17, 8.92], [3.42, 1.45, 0.03], [4.72, 9.63, 6.36], [3.71, 5.35, 6.85], [2.49, 4.1, 5.02], [5.03, 1.12, 8.06], [2.68, 10.1, 8.19], [10.27, 10.4, 7.68], [0.95, 8.07, 8.62], [5.75, 3.82, 10.57], [5.67, 4.09, 4.88], [10.35, 2.94, 6.75], [6.09, 8.8, 8.86], [7.22, 7.66, 1.09], [2.06, 7.71, 0.87], [8.59, 4.11, 8.19], [8.25, 10.3, 9.82], [8.93, 10.27, 1.96], [7.46, 9.49, 6.88], [6.24, 2.09, 2.28], [4.84, 6.62, 1.36], [6.45, 10.24, 1.63]], "Sn": [[5.51, 7.72, 10.44], [7.11, 7.57, 7.46], [9.68, 3.8, 0.7], [2.0, 3.7, 2.95], [9.75, 9.04, 9.22], [9.64, 4.9, 6.55], [2.46, 10.59, 3.55], [4.63, 2.6, 9.43], [1.25, 2.25, 5.59], [1.31, 9.25, 6.94], [0.38, 6.59, 1.24], [6.76, 0.11, 8.43], [7.45, 8.88, 2.76], [2.08, 5.93, 5.81], [2.53, 8.72, 9.72], [5.78, 0.85, 3.86], [1.42, 1.38, 0.16], [6.95, 5.54, 4.7], [8.96, 10.4, 5.93], [4.41, 8.19, 5.14], [7.81, 1.03, 0.89], [9.05, 2.49, 4.03], [3.25, 6.97, 2.41], [4.32, 3.5, 6.12]]}}, "density": {"method": "The volume that VASP's r²SCAN+rVV10 gave after the learned potential's quench.", "known_error": "It was 4% from the measured density (root mean square) in 45 oxide glasses and dense films.", "g_per_cm3": 6.37}, "thermal_conductivity": {"method": "Calculated by the harmonic theory of Allen and Feldman, in r²SCAN+rVV10 without spin, by our plane-wave PAW DFT code. That relaxed the cell's atoms again at its volume, to 0.003 eV/Å, and found its force constants by perturbation theory, at 500 eV and Γ. They were interpolated to 4×4×4 wavevectors, with the long-ranged forces of the Born charges. A mode's diffusivity sums its couplings to the others by the heat flux, and we gave that sum's delta function a Gaussian's standard deviation of 1.1 meV, which is four spacings of the lower half of the modes. The modes have Bose–Einstein statistics, and the structure is frozen at every temperature. Anharmonicity, the long free paths of sound waves, any electrons' heat and a film's interfaces are left out.", "known_error": "It usually reads low, and it failed its check on films. For about 55 bulk oxide glasses at room temperature, it gave a median 0.8 of the measured value, and 0.65 to 1.1 for eight in ten. About a quarter of those were measured as diffusivities, which we multiplied by our own heat capacities. For 19 oxide and nitride films the median was 0.8 too, but that range was 0.5 to 1.6, and it predicted the changes between one laboratory's films no better than assuming none. In–Zn and In–Ga–Zn oxides read 0.45 to 0.75, and no oxide of Hf or Zr could be checked. Other temperatures are nearly unchecked, and the cold values can be much lower still, as Si₃N₄'s was at 100 K.", "at_300_k_w_per_m_k": 0.892, "along_x_y_and_z_at_300_k_w_per_m_k": [0.913, 0.902, 0.86], "by_temperature_w_per_m_k": {"100 K": 0.48, "150 K": 0.644, "200 K": 0.757, "250 K": 0.836, "300 K": 0.892, "400 K": 0.96, "500 K": 0.998, "600 K": 1.02}}, "dielectric_response": {"method": "Perturbation theory in r²SCAN+rVV10 by our DFT code, on a shifted 2×2×2 mesh, with the ions' part from the harmonic modes at Γ. One soft mode can dominate that part in a cell.", "known_error": "These weren't themselves checked against measurements. In 356 oxide cells both constants were a median 2% above those of a method in VASP, whose static constant erred by about 25% against measured oxides. That one was 1.6 to 1.8 times too high for five of nine films with much La or Zr, and only 0.4 to 0.6 of the four highest measured constants, those of Nb₂O₅, SrTa₂O₆, LaLuO₃ and a bismuth borate.", "electronic_dielectric_constant": 4.2, "static_dielectric_constant": 14.2, "mean_born_charges_e": {"Ga": 3.17, "O": -2.08, "Sn": 4.13}}, "run_times": ["r²SCAN+rVV10 relaxation, perturbation theory with a field and Allen–Feldman sums in our DFT code (97 atoms): 556 s on 16 vCPUs (AMD EPYC)."]}